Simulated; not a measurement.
{"formula": "Cs3Ce2ScTe6", "space_group": "C2/m", "property": "effective masses", "method": {"name": "r²SCAN+rVV10 without spin–orbit coupling or phonons, as the bare bands' conductivity masses, averaged over each edge's carriers at 300 K", "program": "The DFT code and BoltzTraP2 26.3.1", "known_error": "We have no test on magnets or on bands as narrow as its holes', whose masses depend strongly on the functional, and whose real carriers often hop as small polarons."}, "notes": ["A carrier's mass is the harmonic mean over directions.", "The distance to the next band is the least at one k-point, among the states within 0.1 eV of the edge.", "Spin–orbit coupling on its heavy atoms can change the masses markedly.", "The moments are held in their order, which a real crystal may have lost at 300 K. Another order, even of nearly the same energy, can halve or double a heavy mass.", "Values are capped at 50 mₑ. A heavier mass is only rough, and the interpolation's noise can make it far too light.", "Coordinates of k are in the reciprocal axes of the conventional cell.", "The remaining notes are on the crystal's structure and ground state.", "r²SCAN leaves the 4f electron of trivalent Ce at the Fermi level, which can make an insulator a metal. A partly filled 4f shell has several states in r²SCAN, and a calculation can end in one that is up to 0.1 eV per atom above the lowest.", "r²SCAN+rVV10 can choose the wrong magnetic order, or give one to a crystal that really has none."], "caution": "Some of these results are doubtful; see the notes after them.", "structure": {"cell": {"a": 7.915, "b": 13.703, "c": 9.215, "beta": 106.66}, "sites": [["Cs", "2a", 0, 0, 0], ["Cs", "4g", 0, 0.3262, 0], ["Ce", "4h", 0, 0.1659, 0.5], ["Sc", "2d", 0, 0.5, 0.5], ["Te", "4i", 0.2515, 0, 0.6939], ["Te", "8j", 0.22, 0.3433, 0.6902]], "relaxed_in": "r²SCAN+rVV10", "starting_structure": "a calculated one from the Alexandria database"}, "values": {"electron_mass_mₑ": 1.8, "electron_masses_by_direction_mₑ": {"at 5° from the normal to the bc plane": 1.8, "along b": 1.8, "at 5° from c": 2.0}, "electron_density_of_states_mass_mₑ": 2.7, "effective_density_of_conduction_states_at_300_K_per_cm3": 1.1e+20, "conduction_bottom_at": "zone-boundary point k = (0, 1, 0)", "distance_to_the_next_conduction_band_of_its_spin_eV": 0.02, "hole_mass_mₑ": "over 50", "hole_masses_by_direction_mₑ": {"at 5° from a": "over 50", "along b": "over 50", "at 5° from the normal to the ab plane": "over 50"}, "hole_density_of_states_mass_mₑ": 28, "effective_density_of_valence_states_at_300_K_per_cm3": 3.8e+21, "valence_top_at": "zone-boundary point k = (0, 1, 0)", "distance_to_the_next_valence_band_of_its_spin_eV": 0.74}, "ground_state": {"method": "r²SCAN+rVV10", "program": "dft", "energy_above_hull_meV_per_atom": 15, "magnetic_order": "antiferromagnetic"}, "notes_on_the_results": {"notes": ["Holes, whose edge lies at the zone-boundary point k = (0, 1, 0): 4600 mₑ at 5° from a, 4900 along b and 9900 at 5° from the normal to the ab plane, with a harmonic mean of 5800. Their density-of-states mass, with all bands and valleys, is 28.3 mₑ. At the edge's own wavevector, the next band of its spin lies 1.14 eV lower. Among the states within 0.1 eV of the edge, that vertical distance falls to about 0.74 eV.", "HSE06 puts the valence top at Γ, so the holes' masses may differ from these.", "The gap of these bands, 0.93 eV, is well under HSE06's, 2.01, so their edges may be other states than the real ones, or have other shapes.", "The conduction band may be cerium's 4f, which r²SCAN misplaces.", "The remaining notes are on the crystal's structure and ground state.", "Beside the open 4f shell of trivalent Ce, the gap in r²SCAN+rVV10 usually opens at the 4f levels, and one of this size was typically a third of HSE06's in our tests."]}, "run_times": {"this_property": ["r²SCAN+rVV10 single point with band energies, 5 runs (12 atoms, 100 k-points, spin-polarised): from 3.6 min (bands at 38 k-points) to 9.7 min (bands at 320 k-points) on 16 vCPUs (Intel Xeon), summing to 35 min.", "BoltzTraP2, band interpolation and Boltzmann transport (12 atoms, 14 bands, 473 irreducible k-points): 6 s on 4 vCPUs (Intel Xeon).", "Together these used 9.4 vCPU-hours."]}}